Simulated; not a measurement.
{"step": "H in the O vacancy → the vacancy + H on a nearby anion, in a cell of charge +1", "site": "a vacancy of O", "place": "1.3 Å into the amorphous Hf₀.₅Zr₀.₅O₂ from interface 2, amorphous Hf₀.₅Zr₀.₅O₂ over amorphous SiO₂", "stack": "amorphous Hf₀.₅Zr₀.₅O₂ on amorphous SiO₂", "series": ["H in the O vacancy → the vacancy + H on a nearby anion, in a cell of charge +1, at the vacancy that O115 leaves in a stack of amorphous HfO₂ on amorphous SiO₂, and in stacks of the same bonding, by the share of Zr among Hf and Zr"], "model": "The clean cell has 225 atoms and is 11.0 × 11.0 Å in the plane. It repeats 12 Å of amorphous Hf₀.₅Zr₀.₅O₂ and 12 Å of amorphous SiO₂, with no vacuum. The periodic stack has 12 Å of amorphous Hf₀.₅Zr₀.₅O₂ and 12 Å of amorphous SiO₂, with two abrupt interfaces and no hydrogen. Both glasses were melted and quenched together, with walls to keep their cations from mixing, on the learned potential NEP89, and then annealed on the learned potential PET-MAD, while a restraint kept the layers from polarising along the normal. This one was chosen from 12 that r²SCAN relaxed, by their energies, gaps, built-in fields and odd coordinations. It was made with Hf, of which Zr then replaced half. r²SCAN aged it by keeping whichever of 483 local disturbances lowered it, and relaxed its atoms and its period at a fixed area. It is one model of many possible local structures.", "method": "Plane-wave PAW DFT in our DFT code, with waves that fade out about a cutoff of 510 eV and end at 561, the one k-point (¼, ¼, ¼) and 0.01 eV of Gaussian smearing. A model of springs sketched routes for this step, with its possible partners and the sides from which they meet. A learned potential followed those, and proposed 4 routes. The meta-GGA r²SCAN took a single point at each one's top, and relaxed the ends of the lowest 3, with all atoms free in a fixed lattice. It ran a climbing-image nudged elastic band of five inner images on 3 of them, and the one with about the lowest top is given, with a preference for the named bonds and for low ends. The screened hybrid HSE06 then relaxed that route's ends and band again. The values in the double range-separated hybrid HISS are single points on HSE06's structures. A charge's periodic images are removed by this study's own solution of Komsa and Pasquarello's model for layered dielectrics. A band edge is the bulk's in the same functional, lined up by the potential in its layer. Every functional's start, top and end were solved with a search for lower electronic states. This is one step at one site of one model, and another mechanism can be lower. The energies have no vibrations, tunnelling or temperature.", "known_errors": "Against 10 measured activation energies of H₂'s reaction with dangling bonds and of the H's loss, with zero-point terms, HSE06 was 0.35 eV off on average (16% of their size). That missed our marks, but beat predicting no change between like cases. The others' mean misses were: HISS 0.36 eV (17%), r²SCAN 0.39 eV (18%). At the Si and Ge of a channel, its barriers counted from H₂ in the gas were on average 0.33 eV too low (21%), and its energies to free an H atom 0.48 eV too high (18%). Some of the measured barriers count from H₂ dissolved in the oxide, which could move that first error by 0.1 eV (6%) either way. Those are all in Si, SiGe, SiC or SiO₂, and no other material's, passivant's or step's energy was checked. In 162 cases drawn at random, a wider search from another seed found a top over 0.1 eV lower in r²SCAN for 11, by up to 1.05 eV (65% of its barrier). In 124 cases, VASP's r²SCAN barrier on the same structures differed by 0.01 eV on average (0.9%).", "conventions": "The reaction energy is the end's less the start's. Each is this route's own local minimum, with the reactants or the products side by side, and their lowest form can lie well under it. Atoms keep their numbers in the clean stack, but for added ones and the site's own H, which follow those, and z runs across the layers. Each near atom is given in one periodic image, so a bond may cross the cell's edge. An IAO charge is an atom's charge in our DFT code's intrinsic atomic orbitals. This thin cell's gap is wider than the bulk's, so it can hold a carrier on atoms that it would leave in a thick layer.", "bonds_in_HSE06": {"broken": ["Zr21–H226", "Hf28–H226", "Zr31–H226"], "formed": ["Zr21–O216", "O89–H226"]}, "barrier_eV": {"HSE06": 2.63, "HISS": 2.84, "r²SCAN": 2.63}, "reverse_barrier_eV": {"HSE06": 0.38, "HISS": 0.43, "r²SCAN": 0.31}, "reaction_energy_eV": {"HSE06": 2.26, "HISS": 2.41, "r²SCAN": 2.32}, "agreement_of_the_functionals": {"spread_of_the_barrier": "0.21 eV, or 8% of HSE06's barrier", "all_give_the_reaction_energy_one_sign": true}, "paths": {"HSE06": {"distance_along_it_angstrom": [0.0, 0.71, 1.45, 2.32, 3.19, 4.01, 4.79], "uncorrected_energy_eV": [0.0, 0.22, 0.81, 2.62, 2.54, 2.33, 2.26], "lengths_angstrom": {"Zr21–O216": [3.09, 3.12, 3.1, 3.1, 3.16, 3.1, 2.55], "Zr21–H226": [2.03, 2.09, 2.58, 3.31, 3.91, 4.23, 4.07], "Hf28–H226": [2.09, 2.06, 2.09, 2.28, 2.5, 2.44, 2.45], "Zr31–H226": [2.09, 2.18, 2.12, 2.18, 2.64, 2.88, 2.76], "O89–H226": [2.25, 2.36, 2.11, 1.15, 0.97, 0.97, 0.97]}}, "r²SCAN": {"distance_along_it_angstrom": [0.0, 0.94, 1.99, 2.85, 3.56, 4.03, 4.75], "uncorrected_energy_eV": [0.0, 0.3, 2.03, 2.61, 2.51, 2.37, 2.32], "lengths_angstrom": {"Zr21–O216": [3.08, 3.1, 3.1, 3.14, 3.16, 3.06, 2.58], "Zr21–H226": [2.03, 2.14, 3.08, 3.74, 4.16, 4.23, 4.11], "Hf28–H226": [2.08, 2.1, 2.16, 2.46, 2.48, 2.44, 2.45], "Zr31–H226": [2.1, 2.2, 2.14, 2.5, 2.85, 2.87, 2.8], "O89–H226": [2.26, 2.41, 1.57, 0.99, 0.97, 0.98, 0.98]}}}, "hydrogen's_vibrations_in_r²SCAN": {"moving_atoms_with_all_others_held": ["H226"], "harmonic_modes_per_cm": {"start": [770, 1269, 1558], "top": [266, 1016, 3085], "end": [676, 980, 3425]}, "note": "The top's unstable mode needs atoms that are held here, so it isn't among these, and the top's zero-point term keeps a mode too many.", "zero_point_energy_to_add_eV": {"barrier": {"H": 0.048, "D": 0.034}, "reverse_barrier": {"H": -0.044, "D": -0.031}, "reaction_energy": {"H": 0.092, "D": 0.065}}}, "rates": {"about": "Estimates as (kT/h) exp(−barrier/kT), with any zero-point term above, and with no entropy or tunnelling. They are for atoms that already lie as at that end, so the supply of a reactant isn't in them. A barrier under 0.15 eV has none, nor has a path with no top between its ends, or an end that is held or that lies over a dip. The isotope ratio is from the harmonic partition functions of the modes above. An error of 0.1 eV is a factor of 18 at 125 °C, and of 6 at 400 °C.", "forward at 125 °C": {"log10_per_second": {"HSE06": -21.0, "HISS": -23.6, "r²SCAN": -21.0}, "spread_in_decades": 2.6, "rate_over_that_with_D_for_every_moving_H": 0.6}, "forward at 400 °C": {"log10_per_second": {"HSE06": -6.9, "HISS": -8.5, "r²SCAN": -6.9}, "spread_in_decades": 1.6, "rate_over_that_with_D_for_every_moving_H": 0.7}, "reverse at 125 °C": {"log10_per_second": {"HSE06": 8.7, "HISS": 8.0, "r²SCAN": 9.6}, "spread_in_decades": 1.6, "rate_over_that_with_D_for_every_moving_H": 1.3}, "reverse at 400 °C": {"log10_per_second": {"HSE06": 10.6, "HISS": 10.3, "r²SCAN": 11.2}, "spread_in_decades": 0.9, "rate_over_that_with_D_for_every_moving_H": 1.1}}, "electrons_in_HSE06": {"gap of amorphous Hf₀.₅Zr₀.₅O₂, eV": 5.31, "start": {"iao_charges": {"H226": -0.3, "Hf28": 1.53, "Zr21": 1.62, "Zr31": 1.58, "O89": -0.81}, "localised orbitals over the valence edge of amorphous Hf₀.₅Zr₀.₅O₂": [{"eV": 5.2, "spin": "both", "filling": 0.0, "largest_shares": {"Zr21": 0.14, "Zr31": 0.07, "Zr13": 0.05, "Zr9": 0.05}}]}, "top": {"iao_charges": {"H226": 0.1, "Hf28": 1.42, "Zr21": 1.51, "Zr31": 1.41, "O89": -0.8}, "localised orbitals over the valence edge of amorphous Hf₀.₅Zr₀.₅O₂": [{"eV": 2.57, "spin": "both", "filling": 1.0, "largest_shares": {"H226": 0.31, "O89": 0.11, "Zr21": 0.11, "Zr31": 0.11}}, {"eV": 5.15, "spin": "both", "filling": 0.0, "largest_shares": {"Zr21": 0.25}}]}, "end": {"iao_charges": {"H226": 0.38, "Hf28": 1.46, "Zr21": 1.34, "Zr31": 1.36, "O89": -0.77}, "localised orbitals over the valence edge of amorphous Hf₀.₅Zr₀.₅O₂": [{"eV": 3.18, "spin": "both", "filling": 1.0, "largest_shares": {"Zr21": 0.28, "Zr31": 0.23, "Hf28": 0.08, "O187": 0.05}}]}}, "ends_in_HSE06": {"start": [{"atom": "H226", "bonds_angstrom": {"Zr21": 2.031, "Hf28": 2.085, "Zr31": 2.087}, "bond_angles_degrees": [102.6, 120.9, 134.3]}, {"atom": "Hf28", "bonds_angstrom": {"O75": 1.998, "O183": 2.046, "H226": 2.085, "O216": 2.096, "O92": 2.11, "O89": 2.182, "O212": 2.341}}, {"atom": "Zr21", "bonds_angstrom": {"O170": 1.977, "H226": 2.031, "O187": 2.093, "O85": 2.121, "O102": 2.153, "O208": 2.254, "O62": 2.314}}, {"atom": "Zr31", "bonds_angstrom": {"O105": 2.017, "H226": 2.087, "O187": 2.137, "O103": 2.168, "O223": 2.199, "O89": 2.224, "O85": 2.34, "O203": 2.408}}, {"atom": "O89", "bonds_angstrom": {"Hf26": 2.067, "Hf28": 2.182, "Zr31": 2.224}, "bond_angles_degrees": [103.5, 110.9, 140.1]}], "end": [{"atom": "H226", "bonds_angstrom": {"O89": 0.973}}, {"atom": "Hf28", "bonds_angstrom": {"O75": 1.983, "O216": 2.057, "O183": 2.075, "O92": 2.124, "O212": 2.202, "O89": 2.231}}, {"atom": "Zr21", "bonds_angstrom": {"O85": 2.138, "O170": 2.144, "O187": 2.168, "O102": 2.175, "O208": 2.298, "O62": 2.381, "O216": 2.548}}, {"atom": "Zr31", "bonds_angstrom": {"O105": 2.103, "O187": 2.104, "O103": 2.185, "O223": 2.224, "O85": 2.285, "O203": 2.33, "O89": 2.461}}, {"atom": "O89", "bonds_angstrom": {"H226": 0.973, "Hf28": 2.231, "Hf26": 2.234, "Zr31": 2.461}, "bond_angles_degrees": [91.2, 97.4, 103.9, 108.5, 117.4, 131.3]}]}, "near_atoms_in_HSE06_angstrom": {"start": {"H226": [0.85, -0.54, -0.97], "O89": [-0.71, 0.54, 0.24], "Zr31": [1.31, 1.36, -0.23], "Hf28": [-1.1, -1.28, -0.9], "O103": [1.58, 0.23, 1.6], "O92": [-0.64, -2.6, 0.68], "O183": [-2.92, -0.52, -0.37], "Hf26": [-2.6, 1.2, 0.77], "Hf2": [0.36, 1.27, 2.83], "O105": [0.58, 2.63, 1.16], "O223": [0.3, 2.59, -1.75], "O187": [3.06, 0.15, -0.4], "O75": [-1.24, -0.53, -2.74], "Zr21": [2.5, -1.01, -2.05], "Zr15": [2.87, -1.27, 1.25], "O85": [2.08, 1.04, -2.42], "O108": [-0.49, -0.56, 3.41], "O178": [-2.61, 2.14, -1.22], "O216": [0.02, -2.83, -1.75], "O102": [2.6, -2.41, -0.42], "O211": [-1.75, 1.6, 2.8], "Si146": [1.09, 2.12, -3.14], "O62": [0.95, -1.39, -3.73], "O203": [3.28, 2.65, 0.25]}, "top, those over 0.1 Å from the start": {"H226": [0.0, 0.0, 0.0], "O89": [-0.57, 0.75, 0.65], "Zr31": [1.53, 1.53, -0.23], "Hf28": [-1.18, -1.59, -1.13], "O103": [1.79, 0.4, 1.64], "O183": [-2.77, -0.55, -0.35], "Hf2": [0.34, 1.3, 2.73], "O105": [0.76, 2.83, 1.13], "O75": [-1.31, -0.69, -2.89], "O216": [0.07, -2.99, -1.84], "O203": [3.39, 2.65, 0.22]}, "end, those over 0.1 Å from the start": {"H226": [-0.35, -0.3, 1.04], "O89": [-0.7, 0.32, 0.38], "Zr31": [1.44, 1.35, -0.27], "Hf28": [-1.15, -1.34, -1.03], "Hf26": [-2.71, 1.22, 0.8], "O105": [0.49, 2.59, 1.14], "O75": [-1.2, -0.52, -2.84], "Zr21": [2.28, -1.07, -1.97], "O216": [0.25, -2.6, -1.85], "O102": [2.54, -2.51, -0.36], "O62": [0.98, -1.42, -3.94]}}, "other_routes_in_r²SCAN": ["Its top lies 0.01 eV over the given one's.", "Its top lies 0.11 eV over the given one's."], "in_a_second_code_eV": {"about": "r²SCAN single points on the same structures, over the start and uncorrected.", "VASP 6.6.1": {"top": 2.61, "end": 2.32}, "our DFT code": {"top": 2.61, "end": 2.32}}, "run_times": ["r²SCAN relaxation in our DFT code (225 atoms): 88 s on 16 vCPUs (AMD EPYC).", "r²SCAN single point with a search for lower states in our DFT code, 4 runs (225 atoms): 170 to 519 s each on 16 vCPUs (AMD EPYC, Intel Xeon).", "searches for saddles and their ends with a learned potential, and not DFT (225 atoms): 10 s on one shared H100.", "r²SCAN single point in our DFT code, 4 runs (225 atoms): 66 to 106 s each on 16 vCPUs (AMD EPYC 9755, Intel Xeon, Intel Xeon 6975P-C).", "r²SCAN relaxation of a reaction's end in our DFT code, 6 runs (225 atoms): 116 to 245 s each on 16 vCPUs (AMD EPYC, Intel Xeon).", "r²SCAN elastic band in our DFT code, 3 runs (225 atoms): 714 to 1,258 s each on 16 vCPUs (AMD EPYC, Intel Xeon).", "HSE06 relaxation in our DFT code (225 atoms): 561 s on 16 vCPUs (AMD EPYC).", "HSE06 single point with a search for lower states in our DFT code (225 atoms): 45 s on one H200.", "HSE06 relaxation of a reaction's end in our DFT code, 2 runs (225 atoms): 424 to 470 s each on 16 vCPUs (AMD EPYC).", "HSE06 elastic band in our DFT code (225 atoms): 3,135 s on 32 vCPUs (AMD EPYC).", "HSE06 single point with a search for lower states in our DFT code, 3 runs (225 atoms): 44 to 49 s each on one H100.", "HISS single point with a search for lower states in our DFT code, 3 runs (225 atoms): 61 to 70 s each on one H100.", "HISS single point with a search for lower states in our DFT code (225 atoms): 69 s on one H200.", "r²SCAN displacements of hydrogen in our DFT code, 3 runs (225 atoms): 168 to 224 s each on 16 vCPUs (AMD EPYC, Intel Xeon)."]}